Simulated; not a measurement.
{"formula": "CaO", "space_group": "Fm-3m", "property": "sound speeds, the Debye temperature, and rough estimates of the thermal conductivity", "method": {"name": "Christoffel's equation for sound, starting from the crystal as relaxed in LDA", "program": "dft", "run_in": "LDA", "by_quantity": ["Debye temperature, longitudinal speed of sound, transverse speed of sound: LDA, from the elastic constants"], "in_general": "The elastic constants, from strained cells in the ground state's own method, give the speeds and the Debye temperature. Cahill's model gives the conductivity of a glass, and Slack's formula a rough one for the crystal, with no scattering calculated and the anharmonicity guessed from Poisson's ratio. In our test on 51 measured crystals, with r²SCAN's elastic constants, Slack's was typically off by a factor of 2.6, either way. The ground state's own program gives the stresses. Our own scripts fit the elastic constants to them, and apply the published formulas."}, "structure": {"cell": {"a": 4.708}, "sites": [["Ca", "4a", 0, 0, 0], ["O", "4b", 0.5, 0.5, 0.5]], "relaxed_in": "LDA", "starting_structure": "a measured one from the Crystallography Open Database"}, "values": {"longitudinal_sound_speed_of_a_polycrystal_in_km/s": 8.29, "shear_sound_speed_of_a_polycrystal_in_km/s": 4.94, "Debye_mean_of_the_sound_speeds_in_km/s": 5.46, "highest_sound_speed_in_any_direction_in_km/s": 8.55, "lowest_sound_speed_in_any_direction_in_km/s": 4.73, "acoustic_impedance_of_a_polycrystal_in_MRayl": 29.6, "Debye_temperature_from_the_elastic_constants_in_K": 691, "least_lattice_thermal_conductivity_at_300_K_by_Cahill's_model_in_W/(m_K)": 1.37, "lattice_thermal_conductivity_at_300_K_by_Slack's_formula_in_W/(m_K)": 77.4}, "notes_on_the_results": {"notes": ["Sound, from the elastic constants by the DFT code's LDA: in a polycrystal 8.29 km/s lengthwise and 4.94 in shear, from a bulk modulus of 129 GPa, a shear modulus of 87.1 GPa and a density of 3.57 g/cm³. Its acoustic impedance is 29.6 MRayl.", "The three waves' speeds in km/s are 8.55, 4.73 and 4.73 along a. Over all directions they range from 4.73 to 8.55.", "Debye temperature: 691 K, from a mean speed of 5.46 km/s, which is over the single crystal's directions and weights the slowest waves most.", "Cahill's model gives 1.37 W/(m K) at 300 K for the conductivity that its lattice would have as a glass, which is roughly the least that it could have.", "Slack's formula gives 77 W/(m K) at 300 K, for 2 atoms in the primitive cell and a Grüneisen parameter of 1.38, which is only guessed from Poisson's ratio, 0.22. No scattering of phonons was calculated."]}, "run_times": {"this_calculation": ["LDA relaxation in a fixed cell for the elastic constants, 2 runs (2 atoms, 9×9×9 k-mesh, 1 step): 1 to 3 s each on 4 vCPUs (Intel Xeon)."]}}